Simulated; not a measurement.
{"material": "amorphous Si₆₈Sc₁₄Mg₁₀Al₈ oxynitride with 23% N", "family": "silicate, aluminate and oxynitride glasses", "design": {"Al": 8, "Mg": 10, "Sr": 0, "La": 0, "Y": 0, "Sc": 14, "Ta": 0, "Ti": 0, "nitrogen": 23}, "nominal_atomic_percent": {"Si": 26.1, "Sc": 5.37, "Mg": 3.84, "Al": 3.07, "O": 47.45, "N": 14.17}, "method": "A learned potential (a NEP fitted to r²SCAN) cooled 16 melts of about 400 atoms from 4017 K at 7 K/ps in LAMMPS. Anions were kept from pairing in the melts, and any percentage of N in the name is of the anions. The densities and neighbours are the potential's, at 300 K, over the 16 that stayed amorphous. The mean coordination counts the anions around a cation, which lie within 2.4 Å of Al, 2.7 Å of Mg, 2.75 Å of Sc and 2.1 Å of Si, or 0.1 Å more for nitrogen. The neighbours are counted in the same way. The rest are means over small cells, which the potential quenched faster. r²SCAN in the DFT code relaxed the atoms without spin, in a cell whose volume the potential had set, and HSE06 was run on the result. A gap lies between a cell's highest filled and lowest empty levels at Γ, so tail and defect states count. The formation energy is from the elements' crystals and O₂ and N₂ molecules, with no correction. The quench is many orders of magnitude faster than any real melt's, and the glass has no hydrogen or pores, so a deposited film may be denser or lighter. This composition may crystallise, unmix or lose nitrogen when it is really melted.", "check_against_measurements": {"summary": "This method's density was compared with 56 measurements on bulk silicate, aluminate and oxynitride glasses, of which 23 were new after the potential's last refit. It was 4% low on average and 11% low at worst, in the only glass with Ta, and a change between two glasses was off by 3.7% (root mean square). Only one glass had Ti, and every one with nitrogen also had Mg, Sr, Sc, Y or La. The number density is the same quantity over the known mean mass, so it has the same errors. No deposited film was compared, and nor was any gap, formation energy or coordination number.", "properties": {"density": {"bar": "met", "least_change_taken_as_resolved": "8%"}, "number density": {"bar": "met", "least_change_taken_as_resolved": "8%"}}}, "density_g_per_cm3": {"mean": 2.752, "standard_error": 0.009}, "atoms_per_nm3": {"mean": 78.595, "standard_error": 0.243}, "mean_coordination": {"mean": 4.313, "standard_error": 0.008}, "formation_energy_ev_per_atom": {"mean": -2.554, "standard_error": 0.007}, "r2scan_gap_ev": {"mean": 3.229, "standard_error": 0.242}, "hse06_gap_ev": {"mean": 4.369, "standard_error": 0.21}, "each_glass_density_g_per_cm3": [2.714, 2.705, 2.757, 2.78, 2.794, 2.7, 2.765, 2.797, 2.804, 2.782, 2.737, 2.728, 2.734, 2.759, 2.698, 2.77], "neighbours": {"Al": {"O": {"number": 3.321, "distance_angstrom": 1.806}, "N": {"number": 0.862, "distance_angstrom": 1.88}}, "Mg": {"O": {"number": 4.049, "distance_angstrom": 2.11}, "N": {"number": 0.764, "distance_angstrom": 2.208}}, "Sc": {"O": {"number": 4.488, "distance_angstrom": 2.165}, "N": {"number": 1.035, "distance_angstrom": 2.243}}, "Si": {"O": {"number": 2.702, "distance_angstrom": 1.643}, "N": {"number": 1.304, "distance_angstrom": 1.724}}}, "small_cells": {"asked": 6, "relaxed": 6, "with_hse06": 6, "whose_relaxation_ended_early": 0, "with_crystalline_order": 0}, "run_times": ["a learned potential's quench at 7 K/ps in LAMMPS, 4 melts to a run, 4 runs (399 to 401 atoms): 3,622 to 3,693 s each on 4 vCPUs (AMD EPYC, Intel Xeon).", "a learned potential's quench of 6 small cells in LAMMPS (78 atoms): 374 s on 4 vCPUs (AMD EPYC).", "r²SCAN relaxation, 6 runs (78 to 81 atoms): 25 to 59 s each on 16 vCPUs (Intel Xeon).", "r²SCAN single point, 6 runs (78 to 81 atoms): 7 to 13 s each on 16 vCPUs (Intel Xeon).", "HSE06 single point, 6 runs (78 to 81 atoms): 17 to 40 s each on 16 vCPUs (Intel Xeon)."]}